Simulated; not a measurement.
{"title": "Selective deposition: Ru(tmm)(CO)₃ [tricarbonyl(trimethylenemethane)ruthenium] on a layer of the inhibitor BuCHCH₂ [1-hexene] on bare Cu(111)", "layer": {"each_molecule_binds_by": "BuCHCH₂ → C₆H₁₁* + ½ H₂", "molecules_in_the_full_cell": 4, "molecules_per_nm2": 2.7, "note": "The layer is taken as given here, whether or not it would form and last at a process's temperature."}, "notation": "A star marks what is bound to the surface, and an inhibitor's group is written as its formula in square brackets.", "series": [{"series": "Selective deposition: Ru(tmm)(CO)₃ [tricarbonyl(trimethylenemethane)ruthenium] on a layer of BuCHCH₂ [1-hexene] on each surface", "what_changes": "the surface"}, {"series": "Selective deposition: each precursor on a layer of BuCHCH₂ [1-hexene] on bare Cu(111)", "what_changes": "the precursor"}, {"series": "Selective deposition: Ru(tmm)(CO)₃ [tricarbonyl(trimethylenemethane)ruthenium] on a layer of each inhibitor on bare Cu(111)", "what_changes": "the inhibitor"}], "method": {"slab": "The slab was cut from the bulk crystal, with 4 atomic layers. The lowest 2 are held at the bulk's places. Its pattern was then repeated in a wider cell. Learned potentials proposed the layer's packing. For this record DFT relaxed all but the 54 held atoms of the slab's 176 (Cu₁₀₈C₂₄H₄₄), in a periodic cell of 13.08 by 13.08 Å at 120° (1.48 nm²) that is 27.5 Å high. Those atoms and that height are the full layer's.", "dft": "Plane-wave PAW DFT, with a cutoff of 540 eV (around which the plane waves fade out), a 2×2 mesh of k-points shifted from Γ by 0.5 and 0.5 of a step, Gaussian smearing of 0.2 eV and a dipole correction. Each gas is one molecule in a box, at the same cutoff. Structures were converged on r²SCAN+rVV10's own forces, to 0.05 eV/Å, or at worst 0.1, unless a doubt says otherwise, by our optimiser, in which a learned potential only chooses the next point. Each energy is then a single point with a search for lower electronic states, magnetic ones included. The values in optB88-vdW and rev-vdW-DF2 are such single points on r²SCAN+rVV10's structures, and not those methods' own minima or saddles.", "search": "The structures were proposed by the potential PET-MAD (PET-MAD-S 1.6, learned from r²SCAN without spin), with D3(BJ) added. For binding, the whole precursor was dropped on the layer from up to 30 starts, and the lowest were briefly annealed with the layer. A reaction's own start counts as bound too, unless the potential's way in to it has a hump that would hinder it. A lower start behind such a hump is noted, or listed as a reaction if it binds by over 1.8 eV. Each search's energies count from the lowest, in DFT, of a few forms of the layer alone, among them any lower one that it had itself made. These reactions were searched, unless a note says otherwise: up to three sorts with the face itself, at the roomiest places that the layer leaves, and the likeliest of a few sorts of attack on the inhibitor. For each, the precursor was lowered into the layer from up to 30 starts, held with its bonds half made, and annealed. The lowest structures were climbed to saddles, or scanned along those bonds. Where the top was low, the precursor was also drawn back out by stages, to look for a higher point on its way in. DFT then converged the best path's top and its products, but didn't follow the path between them. A saddle has a negative curvature in DFT along the reacting bonds, and may have soft unstable motions besides. Where none was reached, the top is a structure that springs held, without the springs' energy, which can lie above or below the true saddle. Where the way in has a top too, the values are for the one whose free energy at 500 K is estimated to be higher, and each rate takes whichever is higher by its own method and temperature. A second learned potential also annealed some of the best structures, and its structure is used where DFT found that clearly lower. A lower pose or path, or another reaction altogether, may exist.", "states": "All of these are r²SCAN+rVV10's, unless a key names another method. An atom's number is its place in the cell, and a bonded neighbour is any atom within about 1.3 times the sum of the covalent radii, which at a saddle can be a mere contact. Energies count from the surface before the step, with any arriving gas far away. The dipole is the whole cell's, and is positive where its positive end is on top. The room above a site is the mean distance to the inhibitors' nearest heavy atom from points 1.5, 3 and 4.5 Å above it, each counted up to 6 Å. Positions are those of the precursor and the atoms that hold it, with the vacuum along +z.", "rates": "Rates are by transition-state theory, from each named method's energies on r²SCAN+rVV10's structures, with a value for each temperature. The spread is the range of the methods' logarithms. rev-vdW-DF2 and optB88-vdW are close kin, so their agreement shows little. Gases are ideal, with their translation, rigid rotation, symmetry number and spin. Estimated vibrations come from a rule of ours, which turns a gas's rigid motions into soft vibrations and is fitted to calculated ones, so their prefactors are only typical ones. On 919 calculated states, most of them outside that fit, it misses the free energy's thermal part by 12% on average (about 13-fold in a rate at 280 °C), and by far more with bulky ligands, so it's shifted to match a like calculated state where there is one. For a bulky precursor that is bonded or reacting on an insulator's layer, that shift instead comes from fits of ours to how tightly its structure is held, made on about 4,000 calculated states. With each face left out in turn, they miss those states' thermal part by 5% on average (about threefold in a rate at 250 °C). They're less sure in the most crowded states, and at a top that is no saddle. On a conductor's layer the same fits are used, and are less sure, since they were made on insulators. They're corrected there by half of their mean miss on the clean face, for that precursor or else for others. Every site is taken to cover 0.2 nm², to match the calculated one, to ignore its neighbours and to trap each molecule that strikes it while it's empty. Desorption follows from that by detailed balance. “At once” marks a constant over kT/h, about 10¹³ s⁻¹, where this theory fails and no spread is given. A reaction's rate is how fast an unreacted site is converted for good, if that were its only reaction. A product can fall back until its by-product leaves, or until a further step uses it up, which is assumed to take a second. Only the time that a site spends unreacted is counted, so a rate can exceed that step's. The rate includes the wait for a molecule, so it can't exceed the collisions, and methods that all reach that limit may still differ on the barrier. Tunnelling, other conformers and a weakly bound molecule's free gliding are left out, so the spread isn't the whole error. These are single steps on an ideal face, and not rates of growth. An unbonded top on the way in has a loose molecule's estimate, plus 0.14 eV at 500 K, which is the mean excess of six such tops' own vibrations on oxides."}, "known_errors": ["This method's transition states missed our check against measurements: r²SCAN+rVV10 put 18 of 19, mostly of small molecules on silicon and metals, lower against the gas than experiments do, and was off by 0.38 eV on average (76% of their mean size, or 3.7 decades in a rate at 250 °C), and rev-vdW-DF2 by 0.30 eV (59%). A second check judged r²SCAN+rVV10's mean errors by pass marks that we fixed beforehand. Its measurements are mostly of small molecules, and its desorptions mostly of weakly bound ones, near 200 K. The 55 free-energy barriers to desorption from metals were 22% off, mostly too high, which passes, but is no better than guessing one value for all (rev-vdW-DF2 was 30% off, mostly too low, and misses). Without Au and Ag r²SCAN+rVV10's error is 32%, which would miss. The 31 on bare oxides and graphite were 18% off, which passes (rev-vdW-DF2 was 29% off, and misses). The 20 prefactors of desorption were 1.5 decades off, mostly too high, which only just passes, but is no better than guessing one value for all. The 16 free-energy barriers to a first reaction on metals were 26% off, mostly too low, which misses (rev-vdW-DF2 was 26% off, mostly too low, and misses). The 14 free-energy barriers to a layer's decomposition on metals were 51% off, mostly too high, which misses, and is no better than guessing one value for all (rev-vdW-DF2 was 50% off, and misses). The worst was four times too high, in a perfect layer that left its fragments no free site, and 3 more layers gave no value. The 10 chances that a precursor reacts at a collision were 4.2 decades off, too high in 8, which misses, and is no better than guessing one value for all (rev-vdW-DF2 was 4.0 decades off, too high in 8, and misses). About half of those references are our estimates from the dose that saturates a face, whereas the calculation is for its best site. The 12 chances that H₂ or CH₄ reacts at a collision with a metal were 1.6 decades off, too high in 12, which passes (rev-vdW-DF2 was 1.0 decades off, too high in 10, and passes). The 43 full layers' densities were 27% off, which misses. On metals the outcome was right for 42 of 43 molecules that react on heating, and 18 of 27 that leave whole, which misses. Another 5 of its slowest cases hadn't ended. No rate was checked for a precursor of Mo, Ru or Hf, on a native oxide, or for any precursor on a layer.", "The layer is one packing in a small periodic cell, on an ideal slab, and a missing molecule repeats in every cell. A real layer has a range of gaps, and boundaries and dirt, and can spread aside to make room. A co-reactant can also change it, as by hydrolysing a silane's remaining ligands. So these numbers don't say whether a real film grows. No barrier in a layer has been checked against a measurement.", "Forty cases on layers were searched again, from another seed and with twice the effort. In r²SCAN+rVV10, 76 bound states moved by 0.06 eV on average (5% of the binding), and three were lower by 0.2 to 0.9 eV. 126 reactions' tops moved by 0.15 eV (13% of their mean distance from the gas's level): 12 were lower by 0.2 to 1.3 eV, and 14 higher by 0.2 to 1.0. So the fastest rate at 250 °C moved over a hundredfold on 17 of 75 faces. Both searches share their potentials and their rules for sites, and can miss the same path.", "Outside the rates, energies are electronic ones, extrapolated to no smearing, with no zero-point, thermal or entropy terms and no spin–orbit coupling. They hold for this slab and coverage, and the slab's size wasn't varied for this case.", "These are calculated steps on ideal slabs, and no forecast of whether or where a film grows, even where the methods agree. A rule that we built on such steps called 22 of 50 published cases of selective deposition rightly (44%), where always saying “no selectivity” gets 25."], "on_the_full_layer": {"the_layer_alone": {"room_above_the_roomiest_site_Å": 2.9, "work_function_eV": 3.57, "dipole_e_Å": 1.14}, "binding": {"value": {"quantity": "adsorption energy of the whole precursor, which is negative where it binds", "eV": {"r²SCAN+rVV10": -0.75, "optB88-vdW": -0.91, "rev-vdW-DF2": -0.63}, "agreement": "The slab's 3 methods with dispersion agree on the sign, and span 0.28 eV, or 37% of r²SCAN+rVV10's value."}, "held_by": "no bond or hydrogen bond, going by distances", "shortest_distances_Å": {"its O to the face's Cu": 3.33}, "height_of_its_Ru_above_the_undisturbed_layer's_highest_heavy_atom_Å": 0.9, "bader_charge_of_the_bound_molecule_e": -0.03}, "reactions": [{"sort": "scission of its Ru–CO bond", "equation": "Ru(tmm)(CO)₃ → Ru(tmm)(CO)₂* + CO*"}, {"sort": "scission of its Ru–tmm bond", "equation": "Ru(tmm)(CO)₃ → Ru(CO)₃* + tmm*", "outcome": "Its products didn't keep their bonds as DFT relaxed them."}], "not_searched": ["No attack on the inhibitor was searched, since none of the usual sorts suits it and this precursor.", "The clean face's reaction Ru(tmm)(CO)₃ → C₇H₅O₃Ru* + H*, by C–H scission wasn't searched here."], "rates": {"celsius": [150, 250, 350], "gas_pressure_Pa": 10, "log10_collisions_with_a_site_per_second": [4.2, 4.2, 4.1], "the_whole_molecule": {"vibrations": "estimated", "entropy_of_adsorption_J_per_mol_K_at_250_C_and_1_bar": -184, "desorption": {"log10_prefactor_per_second_at_250_C": 17.6, "arrhenius_activation_energy_eV_at_250_C": {"r²SCAN+rVV10": 0.64, "rev-vdW-DF2": 0.52, "optB88-vdW": 0.8}, "log10_rate_constant_per_second": {"r²SCAN+rVV10": [9.9, 11.4, 12.4], "rev-vdW-DF2": [11.3, 12.5, "at once"], "optB88-vdW": [8.0, 9.8, 11.1], "spread": [3.3, 2.7, null]}}, "log10_share_of_sites_taken_if_it_did_not_react": {"r²SCAN+rVV10": [-5.7, -7.2, -8.2], "rev-vdW-DF2": [-7.1, -8.4, -9.2], "optB88-vdW": [-3.8, -5.7, -6.9], "spread": [3.3, 2.7, 2.3]}}, "reactions": [{"equation": "Ru(tmm)(CO)₃ → Ru(tmm)(CO)₂* + CO*"}]}}, "on_the_layer_with_one_molecule_missing": {"the_layer_alone": {"room_above_the_roomiest_site_Å": 4.3, "work_function_eV": 3.72, "dipole_e_Å": 1.02}, "binding": {"doubts": ["Some of these results are doubtful; see the notes after them."], "value": {"quantity": "adsorption energy of the whole precursor, which is negative where it binds", "eV": {"r²SCAN+rVV10": -1.08, "optB88-vdW": -0.54, "rev-vdW-DF2": -0.45}, "agreement": "The slab's 3 methods with dispersion agree on the sign, and span 0.63 eV, or 58% of r²SCAN+rVV10's value."}, "held_by": "bonding of its C to the face's Cu and bonding of its Ru to the face's Cu", "shortest_distances_Å": {"its C to the face's Cu": 2.06}, "height_of_its_Ru_above_the_undisturbed_layer's_highest_heavy_atom_Å": -2.6, "bader_charge_of_the_bound_molecule_e": -0.85, "notes_on_the_results": {"doubts": ["The search moved inhibitors by up to 2.5 Å across the face, and the energies include that. No barrier to those moves was calculated, so the layer may block more than this shows."]}}, "reactions": [{"sort": "scission of its Ru–CO bond", "equation": "Ru(tmm)(CO)₃ → Ru(tmm)(CO)₂* + CO*"}], "not_searched": ["No further reaction was searched, since in the learned potential the precursor reacts freely with the face itself."], "rates": {"celsius": [150, 250, 350], "gas_pressure_Pa": 10, "log10_collisions_with_a_site_per_second": [4.2, 4.2, 4.1], "the_whole_molecule": {"vibrations": "estimated", "entropy_of_adsorption_J_per_mol_K_at_250_C_and_1_bar": -205, "desorption": {"log10_prefactor_per_second_at_250_C": 18.7, "arrhenius_activation_energy_eV_at_250_C": {"r²SCAN+rVV10": 1.0}, "log10_rate_constant_per_second": {"r²SCAN+rVV10": [6.7, 9.0, 10.5], "rev-vdW-DF2": ["at once", "at once", "at once"], "optB88-vdW": ["at once", "at once", "at once"]}}, "log10_share_of_sites_taken_if_it_did_not_react": {"r²SCAN+rVV10": [-2.5, -4.8, -6.4], "rev-vdW-DF2": [-9.9, -10.8, -11.4], "optB88-vdW": [-8.8, -10.0, -10.7], "spread": [7.4, 6.0, 5.0]}}, "reactions": [{"equation": "Ru(tmm)(CO)₃ → Ru(tmm)(CO)₂* + CO*"}]}}, "run_times": ["annealing of the layer with the learned potential PET-MAD and D3(BJ), 2 runs (159 to 176 atoms): 923 to 1,181 s each on 16 vCPUs (AMD EPYC).", "search for the precursor's poses on the layer with the learned potential PET-MAD and D3(BJ), 2 runs (176 to 193 atoms): 864 to 1,220 s each on 16 vCPUs (AMD EPYC, Intel Xeon).", "search for the precursor's reaction in the layer with the learned potential PET-MAD and D3(BJ), 3 runs (176 to 193 atoms): 3,061 to 4,883 s each on 16 vCPUs (AMD EPYC).", "r²SCAN+rVV10 relaxation of a molecule in the DFT code, with the learned potential PET-MAD choosing the steps (17 atoms): 42 s on 8 vCPUs (AMD EPYC).", "r²SCAN+rVV10 single point of a molecule in the DFT code, with a search for lower electronic states (17 atoms): 45 s on 8 vCPUs (AMD EPYC).", "r²SCAN+rVV10 relaxation, with the learned potential PET-MAD choosing the steps, 17 runs (159 to 193 atoms): 100 to 1,940 s each on 16 vCPUs (AMD EPYC, Intel Xeon).", "anneals by molecular dynamics, and relaxations with a learned potential, and not DFT, 6 runs (176 to 193 atoms): 61 to 202 s each on one shared H100.", "r²SCAN+rVV10 single point, with a search for lower electronic states, 9 runs (159 to 193 atoms): 1,323 to 3,022 s each on 16 vCPUs (AMD EPYC, Intel Xeon).", "r²SCAN+rVV10 search for a saddle in the DFT code, with the learned potential PET-MAD choosing the steps, 4 runs (176 to 193 atoms): 788 to 1,717 s each on 16 vCPUs (AMD EPYC, Intel Xeon).", "r²SCAN+rVV10 held relaxation, with the learned potential PET-MAD choosing the steps (193 atoms): 434 s on 16 vCPUs (Intel Xeon).", "rev-vdW-DF2 single point, with a search for lower electronic states, 7 runs (159 to 193 atoms): 762 to 2,689 s each on 16 vCPUs (AMD EPYC, Intel Xeon).", "optB88-vdW single point, with a search for lower electronic states, 7 runs (159 to 193 atoms): 752 to 2,218 s each on 16 vCPUs (AMD EPYC, Intel Xeon).", "rev-vdW-DF2 single point of a molecule in the DFT code, with a search for lower electronic states (17 atoms): 36 s on 8 vCPUs (AMD EPYC).", "optB88-vdW single point of a molecule in the DFT code, with a search for lower electronic states (17 atoms): 38 s on 8 vCPUs (AMD EPYC).", "a run of the DFT code that needed more memory, 4 runs (193 atoms): 1,295 to 2,854 s each on 16 vCPUs (AMD EPYC, Intel Xeon).", "rev-vdW-DF2 single point, with a search for lower electronic states, 2 runs (193 atoms): 528 to 1,560 s each on 32 vCPUs (AMD EPYC, Intel Xeon).", "optB88-vdW single point, with a search for lower electronic states, 2 runs (193 atoms): 827 to 1,334 s each on 32 vCPUs (Intel Xeon)."]}